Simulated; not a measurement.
{"formula": "InN", "space_group": "P6_3mc", "property": "the optical frequencies, with the atoms that move in each", "method": {"name": "lattice dynamics at Γ, starting from the crystal as relaxed in optB88-vdW", "program": "VASP 6.6.1", "run_in": "optB88-vdW", "as_run": ["VASP calculated the vibrations at Γ from displacements in optB88-vdW, for the relaxed crystal."], "in_general": "The harmonic frequencies at the zone centre of the primitive cell are calculated in the ground state's own method and magnetic order, for a metal or an insulator. They leave out the longitudinal shift, anharmonicity and the rest of the zone, so they can't show that a crystal is stable. Against 15 or more crystals' measurements, r²SCAN's and HSE06's highest frequency was typically 2 or 3% off, more if soft. Our DFT code gives the force constants, or VASP the forces on displaced atoms, from which our own scripts take them. The scripts impose the crystal's symmetry and the acoustic sum rule, and find the modes."}, "notes": ["VASP calculated the vibrations at Γ from displacements in optB88-vdW, for the relaxed crystal."], "structure": {"cell": {"a": 3.57, "c": 5.78}, "sites": [["In", "2b", "1/3", "2/3", 0], ["N", "2b", "1/3", "2/3", 0.3782]], "relaxed_in": "optB88-vdW", "starting_structure": "a measured one from the Crystallography Open Database"}, "values": {"lowest_optical_vibration_at_Γ_in_cm⁻¹": 82, "highest_vibration_at_Γ_without_the_longitudinal_shift_in_cm⁻¹": 545}, "notes_on_the_results": {"notes": ["Optical vibrations at Γ in cm⁻¹, each with the element that has the largest share of its kinetic energy: 82 (×2, 92% In), 216 (99% In), 428 (89% N), 451 (×2, 89% N), 463 (×2, 92% N), 545 (99% N).", "Each element's frequency in cm⁻¹, if one of its atoms moved in every primitive cell, all in step, with the other atoms held, as a root mean square over sites and directions: In 163 and N 450. That leaves out the forces between an atom and its own copies, the nearest 3.6 Å away, so an atom that moved alone could be far faster. The root mean square of all the frequencies at Γ, with the three acoustic ones as zero, is 339 cm⁻¹."]}, "run_times": {"this_calculation": ["VASP, optB88-vdW forces in one displaced cell for Γ phonons, 4 runs (4 atoms, 3,888 k-points): 4.0 to 6.0 min each on 16 vCPUs (AMD EPYC), summing to 18 min."]}}